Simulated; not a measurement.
{"formula": "Ta2Ru5Ge", "space_group": "Pbam", "property": "Bader charges", "method": {"name": "r²SCAN, with Bader's analysis of the density", "program": "our DFT code", "known_error": "In our tests on over 100 crystals, our DFT code's and VASP's mean charges of an element differed by 0.01 e in the median, and by about 0.3 e at most, in perchlorates, where our DFT code's match a calculation with all the electrons."}, "notes": ["Sites are numbered by element in the order of the structure's list, and are given only where an element's atoms differ by 0.05 e or more.", "A Bader charge is not an oxidation state: in a salt it's usually smaller, and in an alloy it also counts how the atoms share the space.", "Our own script averages the atoms' charges, and gives any maximum of the density on a bond between two like atoms of a non-metal or metalloid to those atoms.", "Electrons between the atoms, as in an electride, count as an atom's unless the density has a maximum there.", "The values leave out spin–orbit coupling."], "structure": {"cell": {"a": 5.392, "b": 10.498, "c": 4.103}, "sites": [["Ta", "4g", 0.1658, 0.14, 0], ["Ru", "2b", 0, 0, 0.5], ["Ru", "4g", 0.1805, 0.3911, 0], ["Ru", "4h", 0.0922, 0.7443, 0.5], ["Ge", "2d", 0, 0.5, 0.5]], "relaxed_in": "r²SCAN", "starting_structure": "a calculated one from the Alexandria database"}, "values": {"mean_charges_e": {"Ta": 1.45, "Ru": -0.6, "Ge": 0.09}, "charges_of_unlike_sites_e": {"Ru1": -0.59, "Ru2": -0.66, "Ru3": -0.54}, "mean_basin_volumes_Å3": {"Ta": 12.2, "Ru": 15.8, "Ge": 12.9}}, "ground_state": {"method": "r²SCAN", "program": "our DFT code", "energy_above_hull_meV_per_atom": 0, "magnetic_order": "none"}, "run_times": {"this_property": ["Our DFT code, r²SCAN single point with Bader charges (16 atoms, 378 k-points): 35 s on 16 vCPUs (Intel Xeon)."]}}